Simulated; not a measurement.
{"formula": "ZnTiF6", "space_group": "R-3", "property": "band gap under pressure", "method": {"name": "r²SCAN, from cells of slightly less and more volume with the shape and atoms relaxed, at 0 K", "program": "our DFT code", "known_error": "In our tests of r²SCAN on nine mostly stiff crystals without moments, the gap's dE/d ln V was on average 1.0 eV from the measured one and its dE/dP 7 meV per GPa, though a soft crystal's error per GPa can be many times that."}, "notes": ["The remaining notes are on the crystal's structure and ground state.", "The gap of a halide in r²SCAN is typically 25 to 35% too narrow, by our tests."], "caution": "Some of these results are doubtful; see the notes after them.", "structure": {"cell": {"a": 5.147, "c": 13.513}, "sites": [["Zn", "3a", 0, 0, 0], ["Ti", "3b", 0, 0, 0.5], ["F", "18f", 0.0135, 0.4004, 0.2468]], "relaxed_in": "r²SCAN", "starting_structure": "a calculated one from the Materials Project"}, "values": {"gap_slope_with_pressure_meV_per_GPa": -87.2, "gap_slope_with_log_volume_eV": 1.39, "least_direct_gap_slope_with_log_volume_eV": 0.84, "hydrostatic_bulk_modulus_GPa": 15.9}, "ground_state": {"method": "r²SCAN", "program": "our DFT code", "energy_above_hull_meV_per_atom": 0, "band_gap_eV": 4.63, "magnetic_order": "none"}, "notes_on_the_results": {"notes": ["With 2% less and more volume (steps of 0.02 in ln V), and the shape and atoms relaxed, the pressure changes by +0.34 and −0.30 GPa, which is a bulk modulus of 15.9 GPa. Each 1% of volume changes a by 0.53% and c by −0.06%.", "The r²SCAN gap changes by −26 meV when squeezed and by +29 meV when stretched, so dE/d ln V is 1.39 eV and dE/dP is −87.2 meV per GPa.", "The least direct gap changes by −16 meV when squeezed and by +18 meV when stretched, so its dE/d ln V is 0.84 eV and its dE/dP is −53.1 meV per GPa.", "A slope of under 1 eV in the volume is within the method's error, so even its sign is unsure.", "The remaining notes are on the crystal's structure and ground state.", "An estimate puts this formula's other structure higher. It rests on a stored DFT result in ABINIT's r²SCAN, shifted by a fit to the scale of our DFT code's r²SCAN. Only the shift depends on a structure that a learned potential relaxed."]}, "run_times": {"this_property": ["Our DFT code, r²SCAN relaxation in a fixed cell, 5 runs (8 atoms, 7×7×7 k-mesh): from 6 s (2 steps) to 10 s (4 steps) on 16 vCPUs (AMD EPYC), summing to 40 s.", "Our DFT code, r²SCAN single point with band energies, 3 runs (8 atoms, 98 k-points, bands at 42 k-points): 6 to 9 s each on 4 vCPUs (AMD EPYC), summing to 22 s.", "Together these used 12 vCPU-minutes."]}}